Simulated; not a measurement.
{"formula": "Hg2TeSe", "space_group": "P-4m2", "property": "plasma frequency and Fermi velocity", "method": {"name": "r²SCAN+rVV10", "program": "The DFT code and BoltzTraP2 26.3.1", "known_error": "In our tests on 28 metals, its plasma frequencies missed the measured ones by 13% in the median and were mostly too high, most of all in the magnets Fe and FeSn, at 1.7 and 2.6 times the measured."}, "caution": "Some of these results are doubtful; see the notes after them.", "structure": {"cell": {"a": 4.49, "c": 6.313}, "sites": [["Hg", "2g", 0, 0.5, 0.2657], ["Te", "1a", 0, 0, 0], ["Se", "1c", 0.5, 0.5, 0.5]], "relaxed_in": "r²SCAN+rVV10", "starting_structure": "a calculated one from the Open Quantum Materials Database"}, "values": {"plasma_frequency_eV": null, "rms_fermi_velocity_1e5_m_per_s": null, "resistivity_times_mean_free_path_1e-16_ohm_m2": null}, "ground_state": {"method": "r²SCAN+rVV10", "program": "dft", "energy_above_hull_meV_per_atom": 24, "magnetic_order": "none"}, "notes_on_the_results": {"notes": ["BoltzTraP2 interpolated the bands from 14364 irreducible k-points. The sums over the Fermi surface are at 300 K, without spin–orbit coupling. The plasma frequency is Drude's, unscreened. All electrons are taken to have one mean free path λ, which isn't calculated. Correlations that make electrons heavier are left out. The figures below failed a check, so they are only a guide, and aren't given as values.", "The plasma frequency is 0.22 eV in the ab plane and 0.20 along c, with a root mean square of 0.21. The root-mean-square velocity is 3.27 × 10⁵ m/s. On their own k-mesh, these sums have 0.005 states per eV and atom at the Fermi level.", "The resistivity times λ is 4000 × 10⁻¹⁶ Ω m² in the ab plane and 4900 along c, with a harmonic mean of 4300. A product of over 999 isn't given as a value, since it is only rough, and the k-mesh's noise can make it far too low.", "With under 0.02 states per eV and atom at the Fermi level the sums are unsure, since the k-meshes may miss or misjudge such small pockets of carriers. The valence and conduction bands overlap by next to nothing, if at all, so the number of carriers depends strongly on the temperature.", "The remaining notes are on the crystal's structure and ground state.", "Another structure of this formula, one from Alexandria in space group I-42d, lies 7 meV per atom below the crystal.", "The ground state's bands, in r²SCAN+rVV10, touch or overlap only slightly, and that functional can close a real gap."]}, "run_times": {"this_property": ["r²SCAN+rVV10 single point with band energies, 2 runs (4 atoms, 360 k-points): 19 s (bands at 72 k-points) and 21 s (bands at 168 k-points) on 4 vCPUs (AMD EPYC).", "r²SCAN+rVV10 single point with band energies, 15 runs (4 atoms, 360 k-points): from 8 s (bands at 320 k-points) to 52 s (bands at 3,591 k-points) on 16 vCPUs, summing to 6.5 min.", "BoltzTraP2, band interpolation and Boltzmann transport, 5 runs (4 atoms, 3 bands): from 4 s (72 irreducible k-points) to 67 s (2,520 irreducible k-points) on 4 vCPUs (AMD EPYC), summing to 89 s.", "BoltzTraP2, band interpolation and Boltzmann transport, 2 runs (4 atoms, 3 bands): 4.3 min (6,930 irreducible k-points) and 22 min (14,364 irreducible k-points) on 32 vCPUs.", "Together these used 16 vCPU-hours."]}}